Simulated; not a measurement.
{"material": "amorphous SiO₂/largely crystalline HfO₂ with an oxide layer of 75% Nb and 25% Ga", "family": "dipole layers between amorphous silica and largely crystalline hafnia", "design": {"dopant": "Ga", "codopant": "Nb", "share": 75}, "added_cations_1e14_per_cm2": {"Ga": 1.81, "Nb": 5.44}, "method": "Learned potentials made this structure. NEP89 quenched the two films, and PET-MAD relaxed them, and then, with every mass set to 25 u, melted the middle of the stack at 5000 K, held it at 3200 K for 4.5 ps, cooled it to 1400 K in 9 ps and then to 100 K, and relaxed it. r²SCAN at 500 eV (PAW, Γ point, dipole correction) then relaxed it for up to 12 steps, towards 0.12 eV/Å. Atoms tagged 0 stayed where the potentials put them, and those tagged 2 moved as one body. The undoped stacks' and crystalline oxides' values were calculated beforehand in the DFT code, with the same PAW files. A threshold shift is the vacuum step of a blank, which is the same stack with a layer of HfO₂, less this stack's.", "check_against_measurements": "This method missed its check: for six elements, differences between mean shifts were 0.32 V off, where 0.25 was allowed and predicting no change gives 0.44. That supports a large change's direction, and not its size. The other quantities are unchecked. No measured shift was compared for Ga. No measured shift was compared for Nb.", "limits": "There is no silicon channel, gate metal or fixed charge, and the layer was put at the interface by hand. The potentials have no explicit long-range electrostatics. PET-MAD's energies favour large dipoles more than r²SCAN's do, so it probably exaggerates differences between layers. The slab's free faces can set its gap. The melt's height is fixed by an assumed volume for each oxide, which the added thickness mostly repeats.", "note": "This is one small glass. Its step scatters from glass to glass by 0.6 to 1.2 V, depending on the layer, so only the mean of many is a prediction. A state's shares are as the DFT code divides it among the atoms, and another division would give other shares.", "zero_of_the_shifts": "The blank only adds HfO₂ to HfO₂, which should shift nothing, yet its vacuum step lies 0.26 ± 0.05 V from that of the stack with no layer, for an unknown cause. So the zero of these shifts is unsure by about that much, and those from the blank were mostly more negative than the measured ones. This layer's mean shift is negative from the blank and positive from the stack with no layer, so the calculation doesn't show which way it moves a threshold.", "threshold_shift_of_all_cells_V": {"mean": -0.053, "standard_error": 0.064, "cells": 125, "mean_from_the_stack_with_no_layer": 0.201}, "r2SCAN": {"vacuum_step_hafnia_less_silica_eV": -1.296, "slab_gap_eV": 3.091, "highest_filled_state_shares": {"O": 0.95, "Si": 0.0, "Hf": 0.05, "Nb": 0.0, "Ga": 0.0}, "lowest_empty_state_shares": {"O": 0.32, "Si": 0.0, "Hf": 0.01, "Nb": 0.63, "Ga": 0.03}, "threshold_shift_V": 0.269, "largest_force_left_eV_per_angstrom": 0.12, "dopants": {"Ga": {"effective_coordination_number": 3.48, "oxygen_bond_angstrom": 1.815, "share_of_its_oxygens_on_Si": 0.43, "share_of_its_oxygens_on_Hf": 0.43}, "Nb": {"effective_coordination_number": 4.28, "oxygen_bond_angstrom": 1.898, "share_of_its_oxygens_on_Si": 0.24, "share_of_its_oxygens_on_Hf": 0.38}}, "Si_O_Si_bridges": 44, "oxygens_on_one_Si": 8, "O_O_bonds": 0}, "structure_from_the_learned_potentials": {"cell_angstrom": [10.5, 10.5, 29.0], "elements": "O Si O Si O O O O O O Si O Si O O O O Si O Si O O O Si O O Si O O O O Si Si Si O O Si O Si O O O O O O O Si Si Si O Si O Si Si O Si O O O O Si O Si Si O O O O O O Si O O Hf O O O O O O O Hf O O Hf O O Hf Hf Hf Hf O O O O O Hf O O O O O Hf O Hf Hf Hf O Hf O Hf Hf O O O Hf O Hf Hf O O O O Hf O O O O O O Hf O O Hf O O Hf O O Hf Hf O O O O O O O O O O O O O Nb Nb Ga Ga O Nb O Nb O Nb O O Nb O O O", "tags": "10001100010110110101101110011001111100011100111000100111100001000000010011211212221112221112221121211221212112211211211221221222211222112112221111111111111111111111111111", "positions_angstrom": [[9.497, 5.589, 10.595], [8.499, 0.38, 6.247], [6.005, 5.307, 7.839], [9.253, 5.872, 6.782], [4.17, 0.516, 10.986], [6.688, 3.829, 9.992], [2.183, 1.842, 8.027], [8.112, 10.235, 7.69], [0.698, 2.908, 6.107], [6.31, 8.913, 8.95], [9.8, 2.844, 6.954], [10.021, 8.645, 13.242], [1.033, 2.203, 9.093], [5.594, 0.103, 7.22], [1.407, 3.779, 9.38], [9.832, 3.032, 11.55], [1.512, 9.627, 7.696], [6.378, 8.357, 10.444], [10.091, 1.973, 8.291], [9.096, 7.01, 9.813], [4.213, 3.861, 9.361], [7.318, 10.379, 5.235], [6.468, 0.954, 9.58], [2.8, 4.384, 9.944], [6.381, 9.675, 11.453], [7.854, 5.862, 5.949], [1.434, 7.113, 5.932], [9.688, 0.24, 11.758], [2.91, 5.987, 9.661], [1.994, 0.681, 5.667], [9.397, 4.352, 7.32], [10.411, 9.251, 11.758], [9.921, 1.688, 12.514], [9.253, 4.536, 11.848], [9.443, 7.739, 18.028], [5.075, 7.441, 10.632], [5.011, 2.874, 6.032], [5.503, 6.865, 5.731], [4.252, 7.87, 5.739], [7.634, 7.347, 10.454], [1.522, 9.384, 11.818], [1.269, 1.25, 10.343], [9.069, 6.907, 8.045], [4.816, 9.271, 5.023], [10.004, 8.248, 10.474], [2.715, 4.153, 11.555], [3.634, 5.067, 12.535], [2.5, 8.381, 8.088], [2.096, 2.129, 6.423], [8.59, 2.023, 6.224], [3.499, 7.168, 10.586], [5.71, 4.23, 5.451], [5.738, 3.947, 8.715], [6.372, 3.656, 11.603], [7.694, 4.327, 12.248], [5.769, 0.678, 11.034], [9.12, 7.118, 15.294], [1.685, 7.072, 7.552], [0.053, 6.23, 5.814], [9.991, 10.393, 5.941], [1.025, 9.971, 6.166], [5.159, 4.573, 12.189], [6.66, 10.376, 8.402], [6.28, 5.552, 6.238], [3.852, 8.416, 7.206], [5.303, 1.534, 5.15], [3.381, 3.003, 5.998], [5.571, 2.79, 7.576], [1.128, 8.597, 5.338], [0.825, 1.732, 13.333], [5.718, 0.02, 5.597], [2.946, 6.941, 5.247], [1.147, 2.645, 20.358], [8.127, 9.194, 18.785], [6.4, 9.219, 22.157], [6.464, 4.841, 18.407], [1.048, 7.919, 19.713], [6.397, 3.972, 22.158], [10.061, 0.443, 15.053], [8.15, 3.646, 23.969], [8.15, 8.897, 23.97], [4.648, 5.086, 22.452], [4.271, 6.823, 15.96], [9.785, 10.332, 18.442], [9.9, 1.349, 19.844], [9.898, 9.22, 22.153], [1.156, 1.204, 23.916], [8.148, 10.335, 22.443], [1.173, 3.987, 18.89], [2.863, 1.491, 19.931], [8.409, 3.951, 18.306], [9.902, 1.245, 21.962], [4.65, 1.204, 23.916], [2.896, 3.973, 22.159], [2.903, 0.113, 18.473], [0.718, 8.832, 16.244], [4.65, 10.334, 22.444], [4.687, 2.614, 20.151], [1.147, 3.644, 23.977], [1.209, 0.866, 16.861], [6.864, 7.526, 17.919], [6.399, 6.496, 21.967], [2.898, 7.75, 23.548], [8.22, 5.266, 20.2], [2.898, 2.497, 23.544], [4.583, 3.965, 18.59], [9.899, 2.499, 23.544], [4.591, 5.353, 20.205], [1.222, 9.486, 18.215], [1.144, 8.897, 23.971], [1.149, 5.084, 22.451], [9.898, 6.702, 19.832], [4.606, 0.036, 20.274], [2.901, 1.25, 21.956], [8.139, 0.095, 20.361], [2.903, 6.829, 19.686], [4.645, 3.644, 23.972], [6.451, 6.469, 19.763], [4.513, 9.413, 18.455], [9.902, 3.969, 22.158], [8.142, 1.207, 23.914], [1.246, 5.43, 20.33], [1.155, 6.456, 23.92], [1.148, 10.336, 22.443], [8.102, 7.823, 20.231], [2.903, 6.5, 21.964], [2.897, 9.224, 22.162], [9.898, 6.496, 21.967], [8.151, 6.456, 23.922], [2.79, 2.856, 18.387], [6.304, 1.329, 19.806], [6.397, 1.246, 21.958], [4.65, 8.893, 23.97], [6.4, 7.748, 23.548], [1.212, 5.932, 15.673], [10.059, 5.231, 18.42], [9.899, 7.752, 23.546], [8.541, 5.001, 16.4], [4.807, 7.805, 19.725], [6.397, 2.498, 23.542], [8.151, 5.086, 22.449], [4.649, 6.453, 23.926], [1.117, 0.127, 20.228], [6.434, 10.232, 18.472], [9.94, 5.086, 13.274], [5.545, 2.164, 17.863], [6.181, 1.523, 14.986], [7.95, 2.495, 19.636], [8.66, 1.908, 13.594], [2.845, 8.476, 9.712], [8.089, 9.731, 15.779], [3.276, 4.901, 14.085], [2.841, 5.39, 18.147], [4.353, 3.962, 16.47], [1.173, 1.754, 15.306], [10.116, 5.214, 15.158], [2.477, 0.038, 10.864], [8.223, 6.812, 16.903], [0.321, 3.46, 15.602], [9.819, 8.999, 15.112], [10.126, 2.758, 18.384], [8.095, 1.168, 15.275], [3.065, 1.915, 15.169], [3.253, 5.454, 15.938], [4.583, 10.421, 16.551], [2.896, 8.171, 18.107], [4.738, 1.666, 16.162], [6.143, 2.043, 11.874], [8.245, 2.293, 16.637], [3.273, 6.636, 12.115]]}, "structure_after_r2SCAN": {"cell_angstrom": [10.5, 10.5, 29.0], "elements": "O Si O Si O O O O O O Si O Si O O O O Si O Si O O O Si O O Si O O O O Si Si Si O O Si O Si O O O O O O O Si Si Si O Si O Si Si O Si O O O O Si O Si Si O O O O O O Si O O Hf O O O O O O O Hf O O Hf O O Hf Hf Hf Hf O O O O O Hf O O O O O Hf O Hf Hf Hf O Hf O Hf Hf O O O Hf O Hf Hf O O O O Hf O O O O O O Hf O O Hf O O Hf O O Hf Hf O O O O O O O O O O O O O Nb Nb Ga Ga O Nb O Nb O Nb O O Nb O O O", "tags": "10001100010110110101101110011001111100011100111000100111100001000000010011211212221112221112221121211221212112211211211221221222211222112112221111111111111111111111111111", "positions_angstrom": [[9.444, 5.49, 10.491], [8.499, 0.38, 6.247], [6.005, 5.307, 7.839], [9.253, 5.872, 6.782], [4.169, 0.496, 11.056], [6.7, 3.836, 9.976], [2.183, 1.842, 8.027], [8.112, 10.235, 7.69], [0.698, 2.908, 6.107], [6.322, 8.915, 8.965], [9.8, 2.844, 6.954], [9.948, 8.34, 12.873], [1.028, 2.261, 9.061], [5.594, 0.103, 7.22], [1.391, 3.864, 9.204], [9.671, 2.846, 11.252], [1.512, 9.627, 7.696], [6.427, 8.373, 10.464], [10.091, 1.973, 8.291], [9.116, 6.945, 9.751], [4.215, 3.804, 9.307], [7.318, 10.379, 5.235], [6.438, 0.95, 9.579], [2.805, 4.404, 9.788], [6.413, 9.694, 11.469], [7.854, 5.862, 5.949], [1.434, 7.113, 5.932], [9.639, 0.039, 11.408], [3.049, 5.988, 9.533], [1.994, 0.681, 5.667], [9.397, 4.352, 7.32], [10.444, 9.108, 11.517], [9.839, 1.482, 12.184], [9.245, 4.371, 11.681], [9.317, 7.074, 17.517], [5.135, 7.443, 10.674], [5.011, 2.874, 6.032], [5.503, 6.865, 5.731], [4.252, 7.87, 5.739], [7.729, 7.416, 10.478], [1.521, 9.388, 11.743], [1.284, 1.393, 10.367], [9.069, 6.907, 8.045], [4.816, 9.271, 5.023], [10.181, 8.101, 10.24], [2.678, 4.109, 11.37], [3.584, 4.995, 12.371], [2.5, 8.381, 8.088], [2.096, 2.129, 6.423], [8.59, 2.023, 6.224], [3.562, 7.162, 10.519], [5.71, 4.23, 5.451], [5.738, 3.947, 8.715], [6.372, 3.652, 11.578], [7.714, 4.282, 12.231], [5.766, 0.678, 11.046], [9.065, 6.628, 14.859], [1.685, 7.072, 7.552], [0.053, 6.23, 5.814], [9.991, 10.393, 5.941], [1.025, 9.971, 6.166], [5.143, 4.567, 12.112], [6.66, 10.376, 8.402], [6.28, 5.552, 6.238], [3.852, 8.416, 7.206], [5.303, 1.534, 5.15], [3.381, 3.003, 5.998], [5.571, 2.79, 7.576], [1.128, 8.597, 5.338], [0.721, 1.509, 13.027], [5.718, 0.02, 5.597], [2.946, 6.941, 5.247], [1.052, 1.943, 19.816], [8.025, 8.539, 18.281], [6.302, 8.516, 21.64], [6.357, 4.202, 17.917], [0.933, 7.245, 19.254], [6.299, 3.27, 21.641], [9.976, -0.006, 14.651], [8.052, 2.944, 23.452], [8.052, 8.195, 23.452], [4.55, 4.384, 21.934], [4.397, 6.281, 15.787], [9.689, 9.664, 17.957], [9.782, 0.684, 19.335], [9.8, 8.518, 21.636], [1.058, 0.501, 23.399], [8.05, 9.633, 21.926], [1.071, 3.292, 18.353], [2.788, 0.807, 19.41], [8.301, 3.327, 17.824], [9.804, 0.543, 21.445], [4.552, 0.501, 23.399], [2.798, 3.271, 21.642], [2.87, -0.56, 17.931], [0.682, 8.348, 15.795], [4.552, 9.632, 21.927], [4.598, 1.925, 19.666], [1.049, 2.942, 23.459], [1.088, 0.354, 16.53], [6.72, 6.925, 17.424], [6.301, 5.794, 21.45], [2.8, 7.048, 23.031], [8.142, 4.586, 19.68], [2.8, 1.795, 23.026], [4.502, 3.291, 18.123], [9.801, 1.797, 23.027], [4.501, 4.669, 19.733], [1.157, 8.84, 17.795], [1.046, 8.195, 23.453], [1.051, 4.382, 21.934], [9.794, 6.027, 19.313], [4.514, -0.669, 19.76], [2.803, 0.548, 21.439], [8.036, -0.582, 19.852], [2.786, 6.158, 19.255], [4.546, 2.942, 23.455], [6.344, 5.814, 19.268], [4.448, 8.689, 17.925], [9.804, 3.267, 21.64], [8.044, 0.505, 23.396], [1.136, 4.728, 19.819], [1.057, 5.754, 23.403], [1.05, 9.634, 21.926], [7.994, 7.147, 19.725], [2.805, 5.798, 21.447], [2.799, 8.522, 21.644], [9.8, 5.793, 21.449], [8.053, 5.753, 23.405], [2.725, 2.196, 17.895], [6.206, 0.644, 19.305], [6.299, 0.544, 21.44], [4.552, 8.191, 23.452], [6.302, 7.045, 23.031], [1.175, 5.575, 15.501], [9.991, 4.585, 17.884], [9.801, 7.05, 23.028], [8.437, 4.459, 15.93], [4.706, 7.115, 19.239], [6.299, 1.796, 23.024], [8.053, 4.383, 21.932], [4.551, 5.751, 23.409], [1.044, -0.56, 19.704], [6.335, 9.571, 17.965], [10.13, 4.72, 13.04], [5.422, 1.485, 17.364], [6.077, 0.907, 14.505], [7.828, 1.827, 19.134], [8.578, 1.599, 13.266], [2.893, 8.442, 9.683], [8.012, 9.238, 15.39], [3.1, 4.649, 13.839], [2.759, 4.739, 17.743], [4.253, 3.4, 16.024], [1.073, 1.267, 15.001], [10.172, 4.771, 14.928], [2.441, 0.218, 11.02], [8.042, 6.231, 16.37], [0.437, 3.034, 15.445], [9.729, 8.523, 14.746], [9.977, 2.113, 17.924], [7.985, 0.671, 14.832], [2.962, 1.254, 14.732], [3.253, 5.006, 15.701], [4.532, 9.698, 16.006], [2.773, 7.489, 17.662], [4.624, 0.955, 15.692], [6.125, 2.058, 11.852], [8.081, 1.758, 16.222], [3.246, 6.575, 12.013]]}, "run_times": ["melt and quench of 2 cells with the learned potential PET-MAD, 64 runs (170 atoms): 2,083 to 6,668 s each on 4 vCPUs (AMD EPYC, Intel Xeon).", "r²SCAN relaxation, 128 runs (170 atoms): 102 to 1,479 s each on 16 vCPUs (AMD EPYC, Intel Xeon).", "HSE06 single point, 4 runs (170 atoms): 487 to 857 s each on 16 vCPUs (AMD EPYC, Intel Xeon)."]}